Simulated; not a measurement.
{"formula": "Ba2Pd4AuGa3", "space_group": "P-4m2", "property": "relaxed structure and formation energy", "method": {"name": "r²SCAN", "program": "dft", "known_error": "On alloys and other crystals with few anions or none in our tests, it missed measured formation enthalpies by 0.05 eV per atom and volumes by 1.5% on average. Its competing phases and elements may have used any of our builds. Put on one zero, their energies agreed within 0.13 meV per atom in nine of ten, but about one magnetic run in fifty ended in another state."}, "notes": ["A learned potential took the relaxation's first steps, and DFT finished it. No distortion of lower symmetry was looked for, except any that an order of spins or orbitals brings, so the crystal may be unstable against one.", "The values with spin–orbit coupling rest on a further run, with no atom moved. All the others leave it out.", "The hull is built from a list of measured and predicted phases of these elements, in the same method. Most of those were relaxed by a learned potential and then loosely by DFT, which in a few left the potential's cell as it was.", "In our tests the cohesive energies of 22 transition metals missed by 0.4 eV per atom on average, and a compound carries its elements' errors in proportion.", "The states at the Fermi level are averaged over about 0.1 eV.", "A label such as Pd1 counts that element's sites, in the structure's order.", "The formation energy is relative to bcc Ba, fcc Pd (ferromagnetic in r²SCAN, unlike the real metal; the moments lower that metal by about 10 meV per Pd atom), fcc Au and α-Ga.", "Our list of phases has no other structure of this formula, so none was compared."], "values": {"formation_energy_eV_per_atom": -0.664, "energy_above_hull_meV_per_atom": 112, "cohesive_energy_eV_per_atom": 3.91, "band_gap_eV": 0.0, "states_at_fermi_level_per_eV_per_atom": 0.45, "unenhanced_sommerfeld_coefficient_mJ_per_K2_per_mol_of_atoms": 1.05, "density_g_per_cm3": 8.53, "volume_Å3_per_atom": 21.55, "magnetic_order": "none", "formation_energy_with_spin_orbit_eV_per_atom": -0.661, "band_gap_with_spin_orbit_eV": 0.0, "states_at_fermi_level_with_spin_orbit_per_eV_per_atom": 0.45, "dimensions_of_bonding": 3, "is_polar": false, "nearest_neighbours_Å": {"Pd–Ga": 2.55, "Pd–Au": 2.72, "Ba–Pd": 3.4}, "neighbours": {"Ba": "8 Pd (4 at 3.40 and 4 at 3.46 Å), 2 Au at 3.46 Å and 6 Ga (2 at 3.46 and 4 at 3.52 Å)", "Pd1 and Pd2": "4 Ga at 2.55 Å, 4 Pd at 3.21 Å and 4 Ba at 3.46 Å", "Pd3": "3 Ga (1 at 2.56 and 2 at 2.72 Å), 2 Au at 2.72 Å and 4 Ba at 3.40 Å", "Au": "4 Pd at 2.72 Å, 4 Ga at 3.21 Å and 4 Ba at 3.46 Å [distorted cuboctahedron]", "Ga1": "4 Pd at 2.72 Å, 4 Au at 3.21 Å and 4 Ba at 3.46 Å [distorted cuboctahedron]", "Ga2": "5 Pd (4 at 2.55 and 1 at 2.56 Å) and 4 Ba at 3.52 Å"}, "shortest_distances_of_other_pairs_Å": {"Ga–Ga": 3.96}, "lowest_mixture_of_other_formulas": [{"formula": "BaPd3Ga2", "space_group": "Imma", "share_of_atoms": 0.8, "formation_energy_eV_per_atom": -0.776, "structure_is_from": "our own calculations"}, {"formula": "BaAu2", "space_group": "P6/mmm", "share_of_atoms": 0.1, "formation_energy_eV_per_atom": -0.816, "structure_is_from": "the Materials Project"}, {"formula": "BaAuGa", "space_group": "P2_13", "share_of_atoms": 0.1, "formation_energy_eV_per_atom": -0.738, "structure_is_from": "OQMD"}], "energy_above_that_mixture_meV_per_atom": 112}, "structure": {"cell": {"a": 4.542, "c": 10.446}, "sites": [["Ba", "2g", 0, 0.5, 0.2501], ["Pd", "1a", 0, 0, 0], ["Pd", "1b", 0.5, 0.5, 0], ["Pd", "2g", 0, 0.5, 0.6432], ["Au", "1c", 0.5, 0.5, 0.5], ["Ga", "1d", 0, 0, 0.5], ["Ga", "2g", 0, 0.5, 0.8887]], "relaxed_in": "r²SCAN", "before_relaxation": {"source": "a calculated one from the Alexandria database", "space_group": "P-4m2", "cell": {"a": 4.592, "c": 10.513}, "sites": [["Ba", "2g", 0, 0.5, 0.2505], ["Pd", "1a", 0, 0, 0], ["Pd", "1b", 0.5, 0.5, 0], ["Pd", "2g", 0, 0.5, 0.6438], ["Au", "1c", 0.5, 0.5, 0.5], ["Ga", "1d", 0, 0, 0.5], ["Ga", "2g", 0, 0.5, 0.888]]}}, "notes_on_the_results": {"notes": ["No lower state came from starting with parallel spins."]}, "run_times": {"relaxation_and_ground_state": ["The learned potential PET-MAD, first guess at the structure, which DFT may not use (10 atoms): 12 s on 4 vCPUs (AMD EPYC).", "r²SCAN single point, 5 runs (10 atoms): from 17 s (144 k-points, light settings) to 43 s (432 k-points) on 4 vCPUs (Intel Xeon), summing to 2.7 min.", "r²SCAN relaxation, 2 runs (10 atoms, 4 steps): 10 s (192 k-points) and 19 s (432 k-points) on 16 vCPUs (Intel Xeon).", "r²SCAN single point with band energies (10 atoms, 196 k-points, bands at 121 k-points): 37 s on 16 vCPUs (Intel Xeon).", "r²SCAN single point with density of states (10 atoms, 147 k-points, 1,176-point k-mesh for the density of states): 28 s on 16 vCPUs (Intel Xeon).", "r²SCAN+SOC single point with density of states (10 atoms, 147 k-points, 1,176-point k-mesh for the density of states): 2.0 min on 16 vCPUs (Intel Xeon).", "Together these used 69 vCPU-minutes."]}}